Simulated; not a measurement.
{"formula": "Mg5Se4S", "space_group": "Immm", "property": "point defect", "of": {"defect": "Tb on Mg's site", "site": ["Mg", "4i", 0, 0, 0.4055]}, "method": {"name": "r²SCAN supercell at one k-point, searched from several starting structures in PBEsol, corrected for its size, and set against HSE06's band edges, with the 4f electrons of Tb held in the core, as many as Tb³⁺ has", "program": "VASP 6.6.1, with our DFT code for the band edges and the permittivity, and pydefect 0.10.1 for the correction", "known_error": "This sort of defect wasn't checked systematically, but donors' levels deeper than 0.1 eV were 0.4 eV from measured ones on average, and anion vacancies' 0.6 eV; any level at which the 4f shell of Tb gains or loses an electron is missing, and so is any charge that needs one; formation energies were 0.5 eV off for Schottky and Frenkel pairs, nearly all in halides, and a like calculation of neutral oxygen vacancies was 0.8 eV off."}, "notes": ["Aligned by the mean electrostatic potential, HSE06's valence-band top lies 0.33 eV below r²SCAN's, and its conduction-band bottom 0.10 eV below r²SCAN's, whose gap is 2.47 eV with the supercell's settings. Unless it is said below, a deep level stays put while those edges move, so its depth changes by that edge's shift.", "The remaining notes are on the crystal's structure and ground state.", "The gap in r²SCAN is typically 20 to 30% too narrow, by our tests."], "caution": "Some of these results are doubtful; see the notes after them.", "structure": {"cell": {"a": 3.83, "b": 5.422, "c": 19.167}, "sites": [["Mg", "2a", 0, 0, 0], ["Mg", "4i", 0, 0, 0.2016], ["Mg", "4i", 0, 0, 0.4055], ["Se", "4j", 0.5, 0, 0.0991], ["Se", "4j", 0.5, 0, 0.302], ["S", "2d", 0.5, 0, 0.5]], "relaxed_in": "r²SCAN", "starting_structure": "a calculated one from the Alexandria database"}, "values": {"host_band_gap_eV": 2.69, "stable_charges": [1, 0], "transition_levels": [{"charges": "+1/0", "above_valence_band_eV": 2.68, "below_conduction_band_eV": 0.01, "kind": "shallow donor"}], "formation_energy_with_fermi_level_at_valence_band_top_eV": {"+1": -1.93, "0": 0.75}, "formation_energy_with_fermi_level_in_mid_gap_eV": -0.58, "growth_for_these_energies": {"favours_the_defect": "most", "chemical_potentials_from_elements_at_0_K_eV": {"Tb": -1.24, "Mg": 0.0}, "in_equilibrium_with": ["the phases into which the crystal would decompose, in its place", "solid MgS from the Materials Project", "solid TbS from the Materials Project"]}}, "ground_state": {"method": "r²SCAN", "program": "our DFT code", "energy_above_hull_meV_per_atom": 17, "magnetic_order": "none"}, "notes_on_the_results": {"notes": ["Charges from +1 to −1 were calculated, in a supercell of 60 atoms whose images lie 11.5 Å apart. There, at one mean-value k-point, away from Γ, VASP relaxed 13 defect structures with PBEsol, and then, with r²SCAN, the best at each charge that the defect held. A relaxation stops, often at its first step in the second functional, once it is predicted to gain under 4 meV more in the first or 8 meV in the second, and that gain is counted. One that runs out of steps may have up to 50 meV left. The size correction (after Kumagai and Oba) uses a static permittivity of 16.7 to 18.6 by axis. Of three sites it is on the one that is lowest at a charge of +1, by 0.04 and 0.07 eV in PBEsol. Its other charges were started only there, and on another site its levels may differ.", "The level (+1/0) is shallow: no deeper state of its electron was found by a search that began in PBEsol, and a hydrogen-like model with a calculated band mass of 0.32 free-electron masses binds it by roughly 0.014 eV.", "At a charge of +1, it has 2 S at 2.70 Å and 4 Se at 2.79 to 2.82 Å, where Mg had 2 S at 2.64 Å and 4 Se at 2.71 to 2.76 Å.", "These energies put the crystal 17 meV per atom above its competing phases of other formulas, which is within the functional's error, so it is taken as level with them, which narrows the chemical potentials' range or fixes them.", "The 4f electrons of Tb are held in the core, so any band edge, level or trapping that they would bring is left out. At a charge of −1 the extra electrons spread widely from each of the search's usual starting structures that settled in PBEsol, whose conduction band lies too low. So four distorted starting structures were relaxed again at a k-point where that band lies 0.44 eV higher. None gave a settled structure with those electrons localised in the gap. A DX centre isn't ruled out.", "With the Fermi level at the valence-band top, the formation energy is 4.44 eV at a charge of −1. By these runs that charge is never stable, and in a larger cell the defect may not keep it.", "With the Fermi level less than 1.93 eV above the valence-band top its energy is below zero, so it would form until it had pushed the Fermi level back.", "Only the nearest neighbours are listed, so longer bonds may be left out. HSE06 often makes so wide a gap too narrow, by a few tenths of an eV or, in the widest, by over 2 eV, so levels may lie further from one edge or both than is given, and one just inside the true gap may be missed. The edges' error also passes into the formation energies of charged states, and of those with a shallow or localised carrier."]}, "run_times": {"this_property": ["Our DFT code, r²SCAN single point (10 atoms, 48 k-points): 8 s on 4 vCPUs (AMD EPYC).", "Our DFT code, HSE06 single point with band energies (10 atoms, 64 k-points, bands at 1 k-point): 61 s on 16 vCPUs (AMD EPYC).", "Our DFT code, r²SCAN single point with band energies (10 atoms, 144 k-points, bands at 4 k-points): 11 s on 4 vCPUs (AMD EPYC).", "Our DFT code, r²SCAN DFPT Γ-point phonons, permittivity and Born charges with their ground state (10 atoms, 80 k-points, further k-points of its own for the field's response): 34 s on 16 vCPUs (AMD EPYC).", "pydefect, finite-size charge corrections, 15 runs: 2 to 3 s each on 4 vCPUs (AMD EPYC), summing to 37 s.", "Its runs, timed or not, include those on the perfect crystal, and any on an element, but not those behind its hull of competing phases."]}}